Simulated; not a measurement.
{"formula": "NaAlP2S6", "space_group": "Fdd2", "property": "Raman spectrum", "method": {"name": "harmonic modes at Γ, from force constants, Born charges and Raman tensors by perturbation theory in r²SCAN, with Placzek's formula for a powder's areas at 532 nm and 300 K, off resonance", "program": "The DFT code, with our own scripts for the modes, their symmetries and their areas", "known_error": "In our tests on 40 insulators, half of 110 measured Raman lines were met within 1.4%, and nine in ten within 7%; the line of largest area was the one that is measured strongest in 8 of 10 crystals (whose spectra we took from memory), and no efficiency was set against a measured one."}, "notes": ["Strongest means of largest area. Widths aren't calculated, and a narrow line may stand taller.", "Only a few kinds of bond are examined in naming a mode's motion, so it may also stretch others.", "Polar modes are given at their transverse frequencies, with only the Raman area that is scattered within about 15 cm⁻¹ of those. Their longitudinal and oblique waves scatter at other frequencies, and are left out of the lines, the total and the shares.", "Stability away from Γ wasn't calculated.", "The remaining notes are on the crystal's structure and ground state.", "The gap in r²SCAN is typically 20 to 30% too narrow, by our tests."], "values": {"lines_allowed_by_symmetry": 57, "strongest_line_cm-1": 392, "strongest_line_percent_of_area": 33, "strongest_line_efficiency_1e-9_per_cm_per_sr": 610, "total_efficiency_1e-9_per_cm_per_sr": 1800, "lines": [{"frequency_cm-1": 61, "symmetry": "B2", "area_percent_of_strongest": "<1", "kinetic_energy_and_motion": "S 77%, P 18%"}, {"frequency_cm-1": 75, "symmetry": "B1", "area_percent_of_strongest": "<1", "kinetic_energy_and_motion": "S 75%, P 18%"}, {"frequency_cm-1": 81, "symmetry": "B1", "area_percent_of_strongest": "<1", "kinetic_energy_and_motion": "S 55%, Na 40%"}, {"frequency_cm-1": 98, "symmetry": "B2", "area_percent_of_strongest": "<1", "kinetic_energy_and_motion": "Na 55%, S 33%"}, {"frequency_cm-1": 107, "symmetry": "B2", "area_percent_of_strongest": 5, "kinetic_energy_and_motion": "S 76%, Al 17%"}, {"frequency_cm-1": 113, "symmetry": "A1", "area_percent_of_strongest": "<1", "kinetic_energy_and_motion": "S 63%, Na 29%"}, {"frequency_cm-1": 114, "symmetry": "A2", "area_percent_of_strongest": "<1", "kinetic_energy_and_motion": "Na 71%, S 25%"}, {"frequency_cm-1": 118, "symmetry": "B2", "area_percent_of_strongest": 4, "kinetic_energy_and_motion": "S 69%"}, {"frequency_cm-1": 124, "symmetry": "A2", "area_percent_of_strongest": "<1", "kinetic_energy_and_motion": "S 92%"}, {"frequency_cm-1": 129, "symmetry": "A1", "area_percent_of_strongest": 2, "kinetic_energy_and_motion": "S 56%, Na 35%"}, {"frequency_cm-1": 136, "symmetry": "B1", "area_percent_of_strongest": "<1", "kinetic_energy_and_motion": "S 71%, Na 19%"}, {"frequency_cm-1": 143, "symmetry": "A2", "area_percent_of_strongest": 5, "kinetic_energy_and_motion": "S 73%, P 26%"}, {"frequency_cm-1": 143, "symmetry": "B1", "area_percent_of_strongest": "<1", "kinetic_energy_and_motion": "S 45%, Na 33%"}, {"frequency_cm-1": 152, "symmetry": "B1", "area_percent_of_strongest": 3, "kinetic_energy_and_motion": "S 53%, Na 26%"}, {"frequency_cm-1": 158, "symmetry": "A1", "area_percent_of_strongest": 3, "kinetic_energy_and_motion": "S 77%, Na 20%"}, {"frequency_cm-1": 166, "symmetry": "B2", "area_percent_of_strongest": 4, "kinetic_energy_and_motion": "Na 59%, S 30%"}, {"frequency_cm-1": 167, "symmetry": "B1", "area_percent_of_strongest": 3, "kinetic_energy_and_motion": "Na 38%, S 34%"}, {"frequency_cm-1": 170, "symmetry": "A2", "area_percent_of_strongest": 1, "kinetic_energy_and_motion": "S 68%, Na 20%"}, {"frequency_cm-1": 174, "symmetry": "A2", "area_percent_of_strongest": "<1", "kinetic_energy_and_motion": "S 91%"}, {"frequency_cm-1": 175, "symmetry": "A1", "area_percent_of_strongest": 7, "kinetic_energy_and_motion": "S 87%"}, {"frequency_cm-1": 180, "symmetry": "B2", "area_percent_of_strongest": 1, "kinetic_energy_and_motion": "S 59%, Na 34%"}, {"frequency_cm-1": 202, "symmetry": "B2", "area_percent_of_strongest": 5, "kinetic_energy_and_motion": "S 60%, Na 16%"}, {"frequency_cm-1": 205, "symmetry": "A2", "area_percent_of_strongest": 12, "kinetic_energy_and_motion": "S 89%"}, {"frequency_cm-1": 206, "symmetry": "A1", "area_percent_of_strongest": 15, "kinetic_energy_and_motion": "S 88%"}, {"frequency_cm-1": 209, "symmetry": "B1", "area_percent_of_strongest": 2, "kinetic_energy_and_motion": "S 62%, Na 27%"}, {"frequency_cm-1": 217, "symmetry": "B1", "area_percent_of_strongest": 5, "kinetic_energy_and_motion": "S 75%"}, {"frequency_cm-1": 217, "symmetry": "A2", "area_percent_of_strongest": 1, "kinetic_energy_and_motion": "S 73%, Al 19%"}, {"frequency_cm-1": 224, "symmetry": "A1", "area_percent_of_strongest": 21, "kinetic_energy_and_motion": "S 83%, P 17%"}, {"frequency_cm-1": 226, "symmetry": "B2", "area_percent_of_strongest": 2, "kinetic_energy_and_motion": "S 68%, Al 25%"}, {"frequency_cm-1": 253, "symmetry": "A1", "area_percent_of_strongest": 10, "kinetic_energy_and_motion": "S 53%, Al 36%"}, {"frequency_cm-1": 253, "symmetry": "B2", "area_percent_of_strongest": 6, "kinetic_energy_and_motion": "S 52%, P 34%"}, {"frequency_cm-1": 256, "symmetry": "A2", "area_percent_of_strongest": "<1", "kinetic_energy_and_motion": "S 79%"}, {"frequency_cm-1": 262, "symmetry": "B1", "area_percent_of_strongest": 9, "kinetic_energy_and_motion": "S 73%, P 24%"}, {"frequency_cm-1": 282, "symmetry": "B2", "area_percent_of_strongest": 2, "kinetic_energy_and_motion": "S 53%, Al 39%"}, {"frequency_cm-1": 285, "symmetry": "B1", "area_percent_of_strongest": 1, "kinetic_energy_and_motion": "S 59%, Al 21%, P 20%"}, {"frequency_cm-1": 287, "symmetry": "A2", "area_percent_of_strongest": 4, "kinetic_energy_and_motion": "S 94%"}, {"frequency_cm-1": 291, "symmetry": "A1", "area_percent_of_strongest": 3, "kinetic_energy_and_motion": "S 82%"}, {"frequency_cm-1": 297, "symmetry": "B1", "area_percent_of_strongest": 2, "kinetic_energy_and_motion": "Al 59%, S 27%"}, {"frequency_cm-1": 305, "symmetry": "B2", "area_percent_of_strongest": 3, "kinetic_energy_and_motion": "S 65%, Al 19%, P 15%"}, {"frequency_cm-1": 319, "symmetry": "A1", "area_percent_of_strongest": 8, "kinetic_energy_and_motion": "S 66%, Al 33%"}, {"frequency_cm-1": 344, "symmetry": "B1", "area_percent_of_strongest": 2, "kinetic_energy_and_motion": "S 56%, Al 36%"}, {"frequency_cm-1": 344, "symmetry": "A2", "area_percent_of_strongest": "<1", "kinetic_energy_and_motion": "Al 62%, S 37%"}, {"frequency_cm-1": 359, "symmetry": "B2", "area_percent_of_strongest": 3, "kinetic_energy_and_motion": "S 48%, Al 44%"}, {"frequency_cm-1": 392, "symmetry": "A1", "area_percent_of_strongest": 100, "kinetic_energy_and_motion": "S 81%, P 18%"}, {"frequency_cm-1": 394, "symmetry": "A2", "area_percent_of_strongest": "<1", "kinetic_energy_and_motion": "S 81%, P 17%"}, {"frequency_cm-1": 454, "symmetry": "B1", "area_percent_of_strongest": 1, "kinetic_energy_and_motion": "S 78%, P 21%; stretches P–S"}, {"frequency_cm-1": 461, "symmetry": "B2", "area_percent_of_strongest": 5, "kinetic_energy_and_motion": "S 70%, P 25%; stretches P–S"}, {"frequency_cm-1": 546, "symmetry": "A1", "area_percent_of_strongest": 23, "kinetic_energy_and_motion": "P 68%, S 32%; stretches P–S"}, {"frequency_cm-1": 558, "symmetry": "A2", "area_percent_of_strongest": "<1", "kinetic_energy_and_motion": "P 73%, S 26%"}, {"frequency_cm-1": 575, "symmetry": "B2", "area_percent_of_strongest": "<1", "kinetic_energy_and_motion": "P 61%, S 38%; stretches P–S"}, {"frequency_cm-1": 589, "symmetry": "B1", "area_percent_of_strongest": 3, "kinetic_energy_and_motion": "P 62%, S 35%; stretches P–S"}, {"frequency_cm-1": 593, "symmetry": "A1", "area_percent_of_strongest": 6, "kinetic_energy_and_motion": "P 69%, S 30%; stretches P–S"}, {"frequency_cm-1": 594, "symmetry": "A1", "area_percent_of_strongest": 2, "kinetic_energy_and_motion": "P 61%, S 38%; stretches P–S"}, {"frequency_cm-1": 599, "symmetry": "A2", "area_percent_of_strongest": "<1", "kinetic_energy_and_motion": "P 63%, S 36%; stretches P–S"}, {"frequency_cm-1": 609, "symmetry": "B2", "area_percent_of_strongest": "<1", "kinetic_energy_and_motion": "P 58%, S 39%; stretches P–S"}, {"frequency_cm-1": 612, "symmetry": "B1", "area_percent_of_strongest": "<1", "kinetic_energy_and_motion": "P 57%, S 39%; stretches P–S"}, {"frequency_cm-1": 620, "symmetry": "A2", "area_percent_of_strongest": "<1", "kinetic_energy_and_motion": "P 63%, S 37%; stretches P–S"}], "optical_modes_by_where_symmetry_allows_them": {"Raman": "14A2", "Raman and infrared": "13A1 + 15B1 + 15B2"}, "mean_electronic_permittivity": 4.25}, "structure": {"cell": {"a": 8.198, "b": 11.026, "c": 20.862}, "sites": [["Na", "8a", 0, 0, 0], ["Al", "8a", 0, 0, 0.3361], ["P", "16b", 0.1102, 0.4409, 0.6758], ["S", "16b", 0.0038, 0.2786, 0.8487], ["S", "16b", 0.03, 0.2392, 0.5099], ["S", "16b", 0.034, 0.267, 0.668]], "relaxed_in": "r²SCAN", "starting_structure": "a calculated one from the Materials Project"}, "ground_state": {"method": "r²SCAN", "program": "dft", "energy_above_hull_meV_per_atom": 0, "magnetic_order": "none"}, "notes_on_the_results": {"notes": ["In the vibration at 392 cm⁻¹, with the largest move of an atom taken as 0.1 Å, the first-order changes of length include +0.05 to +0.07 Å for P–S (2.02 to 2.04 Å long, and changing most at 2.04), +0.15 Å for P–P (2.23 Å long), −0.03 to +0.04 Å for Al–S (2.41 to 2.47 Å long) and −0.06 to −0.02 Å for Na–S (2.89 to 2.94 Å long, and changing most at 2.90).", "For the three strongest lines, the sites with at least 15% of the kinetic energy are: S3 (34%), S1 (28%), S2 (20%) and P (18%) in the A1 line at 392 cm⁻¹; P (68%) and S2 (29%) in the A1 line at 546 cm⁻¹; S2 (43%), S3 (21%), S1 (19%) and P (17%) in the A1 line at 224 cm⁻¹. An element's sites are numbered in the structure's order."]}, "run_times": {"this_property": ["r²SCAN DFPT Γ-point phonons, permittivity and Born charges with their ground state (20 atoms, 24 k-points, further k-points of its own for the field's response): 5 s on one H100 GPU.", "r²SCAN DFPT Raman tensors and χ⁽²⁾ with their ground state (20 atoms, 9 k-points, 4×4×4 k-mesh for the density and further k-points of its own for the field's response): 1.8 min on 16 vCPUs (Intel Xeon).", "Together these used 29 vCPU-minutes and 5 s of an H100."]}}